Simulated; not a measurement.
{"material": "amorphous As₂₅Se₅₄Te₂₁", "nominal_atomic_percent": {"As": 25.0, "Se": 54.0, "Te": 21.0}, "how_its_cells_were_made": "A learned potential (a NEP) cooled 6 melts of about 100 atoms (starting temperature 1200 K) at 0.7 K/ps, under 0.3 GPa, and another, PET-MAD, annealed them. VASP, in r²SCAN+rVV10 without spin, then relaxed each glass's atoms and volume at 0 K. The melts were cooled under a load, which was chosen to bring six trial glasses near their measured densities. So fast a quench leaves more disorder than a real glass has, and the composition may really crystallise or unmix.", "cell": "Number 6 of 6. One cell's values scatter about the glass's.", "atoms_in_the_cell": {"As": 26, "Se": 56, "Te": 22}, "structure": {"method": "A learned potential's quench, last relaxed in r²SCAN+rVV10 by our DFT code.", "cubic_cell_side_angstrom": 14.631, "positions_angstrom": {"As": [[13.68, 10.06, 10.9], [0.23, 2.57, 0.81], [7.88, 1.32, 12.11], [0.51, 10.68, 0.61], [3.49, 3.72, 12.09], [2.1, 11.51, 9.25], [11.17, 6.24, 9.9], [0.69, 3.39, 8.67], [7.15, 14.42, 4.32], [2.49, 5.32, 1.74], [5.83, 9.64, 10.45], [10.37, 4.46, 4.31], [8.11, 14.18, 8.93], [3.18, 11.09, 12.77], [3.75, 6.64, 9.57], [3.53, 4.36, 6.56], [11.72, 13.92, 7.85], [12.64, 13.81, 1.35], [13.12, 10.84, 3.87], [6.89, 7.37, 1.87], [10.1, 5.05, 12.92], [5.04, 3.11, 2.95], [7.02, 3.98, 7.45], [6.22, 10.67, 2.52], [1.17, 0.95, 11.99], [7.36, 7.42, 7.26]], "Se": [[13.06, 0.19, 13.82], [2.25, 7.64, 11.25], [14.49, 3.02, 12.11], [14.61, 14.53, 2.56], [7.71, 5.78, 8.98], [4.34, 5.44, 3.26], [4.47, 12.33, 14.43], [5.87, 4.01, 11.54], [5.99, 7.6, 11.74], [3.37, 12.67, 10.96], [10.07, 7.21, 11.84], [14.04, 11.01, 6.17], [1.54, 7.16, 2.98], [6.49, 5.64, 5.77], [7.06, 8.82, 3.82], [9.61, 14.42, 12.66], [6.19, 9.23, 0.52], [11.8, 8.88, 4.23], [1.72, 2.66, 6.64], [6.13, 14.34, 11.67], [4.53, 8.71, 8.56], [13.52, 6.31, 10.6], [3.99, 7.5, 12.97], [9.7, 7.54, 6.48], [9.2, 6.95, 1.23], [0.17, 8.57, 14.11], [3.13, 1.7, 10.81], [12.74, 5.27, 4.08], [7.44, 3.55, 2.71], [10.97, 4.05, 10.86], [14.4, 12.04, 9.68], [5.96, 0.16, 7.98], [2.17, 6.16, 7.84], [12.85, 11.45, 0.64], [9.18, 10.03, 13.57], [0.97, 9.27, 5.79], [10.06, 4.38, 6.6], [1.04, 12.04, 13.34], [1.42, 3.41, 2.75], [2.42, 13.36, 7.77], [4.79, 3.56, 8.44], [8.74, 14.4, 2.48], [5.34, 14.31, 2.69], [11.44, 9.97, 10.09], [11.34, 12.54, 4.08], [8.39, 1.81, 9.78], [12.13, 5.63, 14.04], [4.05, 2.74, 14.25], [5.09, 2.38, 5.21], [11.08, 2.1, 4.03], [8.1, 9.31, 9.72], [0.78, 4.32, 13.86], [14.59, 1.11, 9.31], [12.22, 1.14, 9.36], [3.68, 10.39, 3.02], [7.12, 12.12, 5.04]], "Te": [[10.55, 9.09, 1.04], [13.49, 14.29, 5.95], [3.36, 14.6, 4.25], [9.54, 0.3, 6.81], [6.76, 12.49, 13.32], [10.93, 1.62, 14.28], [7.84, 11.06, 7.76], [13.39, 2.34, 5.04], [14.47, 8.19, 9.18], [7.73, 2.45, 0.4], [10.52, 11.47, 11.99], [9.53, 11.97, 2.18], [11.98, 3.9, 1.29], [4.87, 12.67, 6.93], [14.05, 7.42, 1.64], [13.25, 6.34, 6.36], [12.75, 4.0, 7.8], [9.79, 10.02, 5.79], [3.46, 9.8, 5.54], [2.29, 0.92, 14.51], [6.64, 4.78, 13.83], [1.93, 12.56, 2.89]]}}, "density": {"method": "The volume that VASP's r²SCAN+rVV10 gave after the learned potential's quench.", "known_error": "It was about 4% under the measured density in 32 chalcogenide glasses and films.", "g_per_cm3": 4.87}, "thermal_conductivity": {"method": "Calculated by the harmonic theory of Allen and Feldman, in r²SCAN+rVV10 without spin, by our plane-wave PAW DFT code. That relaxed the cell's atoms again at its volume, to 0.003 eV/Å, and found its force constants by perturbation theory, at 300 eV and Γ. They were interpolated to 4×4×4 wavevectors. The long-ranged forces of the Born charges are left out in this cell, where the filled and empty levels at that k-point, which may be a defect's, lie within 0.5 eV, and the levels there are smeared by 0.05 eV. A mode's diffusivity sums its couplings to the others by the heat flux, and we gave that sum's delta function a Gaussian's standard deviation of 0.31 meV, which is four spacings of the lower half of the modes. The modes have Bose–Einstein statistics, and the structure is frozen at every temperature. Anharmonicity, the long free paths of sound waves, any electrons' heat and a film's interfaces are left out.", "known_error": "It usually reads low, and it failed its check on changes. For about 35 chalcogenide glasses and films at room temperature, it gave a median of about 0.75 of the measured value, and 0.6 to 1.15 for eight in ten. Most bulk selenides read about 0.7, as did Ge₂Sb₂Te₅, the best-measured film, while one laboratory's films and two Te-rich glasses mostly read high. It followed the changes among bulk Ge–Ga–Se glasses, but among like tellurides it did worse than assuming none. Other temperatures are unchecked, and many such glasses soften or crystallise below 600 K.", "at_300_k_w_per_m_k": 0.148, "along_x_y_and_z_at_300_k_w_per_m_k": [0.174, 0.136, 0.134], "by_temperature_w_per_m_k": {"100 K": 0.137, "150 K": 0.144, "200 K": 0.146, "250 K": 0.147, "300 K": 0.148, "400 K": 0.149, "500 K": 0.149, "600 K": 0.149}}, "run_times": ["r²SCAN+rVV10 relaxation, perturbation theory and Allen–Feldman sums in our DFT code (104 atoms): 1,201 s on 16 vCPUs (AMD EPYC)."]}